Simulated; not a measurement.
{"formula": "La2Cr3O12", "space_group": "Fddd", "property": "lattice thermal conductivity", "of": {"temperature_K": 600}, "method": {"name": "the phonons' Boltzmann equation with three-phonon, four-phonon and isotope scattering, and wave-like tunnelling between branches, on forces from r²SCAN", "program": "The DFT code, phono3py 4.13 and FourPhonon 1.3, with our own scripts for the force constants", "known_error": "In our tests near 300 K, some in PBEsol, crystals that were too anharmonic for this method or had imaginary modes came out at 0.3 to 4 times the measured value."}, "notes": ["The crystal is taken as perfectly ordered, and any mixing of its elements on one kind of site, as in a solid solution, would usually lower the conductivity, and greatly if their masses differ widely.", "An element's sites are numbered in the order in which the structure lists them.", "Wavevectors q are in the reciprocal axes of the conventional cell.", "The remaining notes are on the crystal's structure and ground state.", "In a chromate or an alkali metal's vanadate, the gap in r²SCAN can be too wide, as four were by 15 to 23% in our tests."], "caution": "Some of these results are doubtful; see the notes after them.", "structure": {"origin_choice": 2, "cell": {"a": 6.494, "b": 10.489, "c": 31.517}, "sites": [["La", "16g", 0.125, 0.125, 0.2961], ["Cr", "8a", 0.125, 0.125, 0.125], ["Cr", "16g", 0.125, 0.125, 0.4613], ["O", "32h", 0.019, 0.2847, 0.3448], ["O", "32h", 0.0243, 0.2881, 0.6823], ["O", "32h", 0.0398, 0.2881, 0.0101]], "relaxed_in": "r²SCAN", "starting_structure": "a guess, made by putting other elements into another crystal's structure, and relaxing or resizing it with learned potentials"}, "values": {"conductivity_W_per_m_K": null}, "ground_state": {"method": "r²SCAN", "program": "dft", "energy_above_hull_meV_per_atom": 0, "magnetic_order": "none"}, "notes_on_the_results": {"notes": ["The conductivity isn't settled, since at 600 K the calculated widths of its phonons are on average 31.7% of their frequencies, counting none as over 100%, and we trust this perturbation theory only up to 8%. Without four-phonon scattering, whose calculated rates are unsure once they are so high, the mean width would be 8.1%. The fitted force constants give no imaginary phonon.", "The solution itself came to 0.88 W/(m K), as a mean over directions. That and the figures below may be far off, and count as no values. In our tests, crystals that were too anharmonic mostly came out at 0.4 to 0.9 times their measured conductivities, but CuI at 4 times. The force constants were fitted to the forces in 44 randomly displaced supercells, with Born charges found by perturbation theory with r²SCAN.", "By direction, the solution came to 1.03 W/(m K) along a, 0.84 along b and 0.78 along c.", "The heat capacity is 2.36 MJ/(m³ K). In displacements as large as classical thermal motion's, the cubic forces are 20% of the harmonic ones. The strongest bonds set that figure, which says little of a loosely held atom. Over all the modes, most of which carry little heat, the phonons' widths are on average 31.7% of their frequencies, and would be 8.1% without four-phonon scattering. Four-phonon collisions make 54% of the scattering of those that carry the heat.", "Half of the heat is carried by phonons below 121 cm⁻¹, and nine tenths below 481, in a spectrum that reaches 1027 and whose widest gap runs from 489 to 834. Half is carried by free paths of over 0.40 nm, in modes that hold 3.1% of the heat capacity. Half is carried by phonons that are faster than 1.8 km/s, and half by those that live longer than 0.25 ps. These medians follow whichever modes still carry the heat, so more scattering can raise them.", "By frequency, in steps of 100 cm⁻¹ from zero, the shares of the heat are 45, 26, 9, 5, 7, 0, 0, 0, 3 and 4%, with 2% above 1000. By branch, counted from the lowest at each wavevector, the first 6 carry 16, 12, 5, 2, 1 and 0%, and the other 96 together 64%.", "These are the 8 modes with the largest shares of the heat on this mesh of 180 wavevectors, each with its number of equivalent wavevectors, its frequency, speed and lifetime, and their joint share: branch 1 at q = (0, 1/3, 2/3), ×4, 16 cm⁻¹, 3.5 km/s, 1.9 ps, 5.9%; branch 2 at q = (0, 1/3, 1/3), ×4, 25 cm⁻¹, 3.9 km/s, 0.88 ps, 4.4%; branch 2 at q = (0, 1/3, 2/3), ×4, 21 cm⁻¹, 2.8 km/s, 1.5 ps, 2.0%; branch 1 at q = (1/5, 1/3, 1), ×4, 26 cm⁻¹, 1.8 km/s, 3.1 ps, 1.9%; branch 3 at q = (0, 0, 1/3), ×2, 14 cm⁻¹, 4.0 km/s, 2.6 ps, 1.6%; branch 9 at q = (1/5, 0, 0), ×2, 69 cm⁻¹, 4.5 km/s, 0.36 ps, 1.3%; branch 1 at q = (0, 2/3, 2/3), ×4, 32 cm⁻¹, 2.6 km/s, 1.0 ps, 1.1%; branch 1 at q = (1/5, 2/3, 2/3), ×8, 37 cm⁻¹, 2.4 km/s, 0.52 ps, 1.0%. The modes nearest Γ also stand for the longer waves that the mesh misses, so their shares, and those of the lowest frequencies, depend on the mesh. The four-phonon rates are sampled at random, so the lifetime and share of a mode that is scattered mostly that way can be far off.", "It would be 44% higher without four-phonon scattering, the same with one isotope of each element, and 1% higher by relaxation times. Tunnelling between modes gives 88% of it, or 0.78 W/(m K), which is left out of the shares of the heat above. In grains of 100 nm, whose walls scatter every phonon, it is 0.88 W/(m K), or 100% as much. That includes 0.78 W/(m K) of tunnelling, which was calculated again with the walls' scattering added to the modes' widths. Of the heat in those grains, tunnelling aside, half is carried below 123 cm⁻¹ and nine tenths below 481, and the lowest three branches carry 33%. With tunnelling, the conductivity within such a grain is 1.03 W/(m K) along a, 0.84 along b and 0.77 along c. Tunnelling isn't calculated again for the mean values without four-phonon scattering and with one isotope of each element, but is held at 0.78 W/(m K).", "By the fitted force constants, the lowest optical mode at Γ is 18 cm⁻¹, with 97% of its kinetic energy on O (56% on O1 and 27% on O2); and the lowest mode of the waves that double the cell, at the zone-boundary point q = (0, 0, 1), is 17 cm⁻¹, moving the atoms mostly along a, with 44% of its kinetic energy on La, 33% on O (11% on O1 and 11% on O2) and 24% on Cr (17% on Cr2). Under 40 cm⁻¹ the fit can be off by tens of cm⁻¹, and can hide a weak instability. A mode can be low because its atoms are heavy, so these shares needn't show which atom is held most loosely.", "At 600 K its phonons are strongly damped. Heat then also shifts their frequencies, which is left out, and can change the value by a third or more. The widths and the four-phonon share may be too high, and the conductivity too low, since the crystal has stiff bonds, with phonons up to 1027 cm⁻¹, and where such bonds swing, as in a molecular ion, this method can overstate four-phonon scattering.", "In its harmonic spectrum, by frozen waves, a mode at Γ or on the zone's boundary is too soft, beside the calculation's noise, to be sure of its frequency or that it's real."]}, "run_times": {"this_property": ["Drawing of randomly displaced supercells: 3 s on 4 vCPUs (AMD EPYC).", "r²SCAN single point, 48 runs: from 11 s (102 atoms, 2 k-points) to 2.0 min (170 atoms, 6 k-points) on 16 vCPUs, summing to 23 min.", "r²SCAN DFPT permittivity and Born charges with their ground state (34 atoms, 35 k-points, further k-points of its own for the field's response): 28 s on 16 vCPUs (AMD EPYC).", "phono3py and FourPhonon, phonon Boltzmann transport with three-phonon scattering and randomly sampled four-phonon processes, after a fit of force constants to given forces (34 atoms, 180 three-phonon q-points): 12 min on 16 vCPUs (AMD EPYC).", "Together these used 9.2 vCPU-hours."]}}